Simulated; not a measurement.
{"formula": "FeNi9Ge2", "space_group": "P4/mmm", "property": "optical response and colour of a metal", "method": {"name": "r²SCAN", "program": "dft", "known_error": "In our tests on 21 metals, its reflectance near 633 nm missed the measured one by 4 percentage points in the median, but by 19 to 28 in copper, TiN and AuAl₂, and in an earlier test by 38 in VN."}, "notes": ["The spectrum is that of independent particles, without local fields or spin–orbit coupling. The free electrons' damping isn't calculated, but taken as 0.1 eV. The transitions between bands are smeared by 0.1 eV, and their lifetimes, which would smooth peaks and dips, are left out.", "A reflectance is a flat surface's at normal incidence, and the colour is that of its mirror reflection in daylight. They and ε are means over polarisations. The film is free-standing and has that mean ε, and the sunlight is AM1.5G. The sphere is far smaller than the wavelength, and a value for a range is a mean over photon energy.", "These are the figures of the magnetic order that is given, and can change much with that order. The plasma energy and colour can be far off if the moments are false.", "The lowest plasmon is taken as the first energy at which ε₁ rises through zero with an ε₂ under 2, or under 5 if that zero is sharp. The strongest peak of energy loss can lie far higher. Over 8 eV ε₁ often grazes zero, so the plasmon can be many eV wide, and another zero could have counted. Its energy hasn't been tested against measurement.", "The remaining notes are on the crystal's structure and ground state.", "r²SCAN puts the magnetic metals Cr, Fe and Co too low in energy beside many of their compounds, so one that has been made can seem unstable, most of all where that element is among its competing phases.", "r²SCAN can give a metal moments that are too large, or that the real one lacks, and can choose the wrong order."], "caution": "The crystal's structure or ground state is in some doubt; see the notes after the results.", "structure": {"cell": {"a": 3.536, "c": 10.551}, "sites": [["Fe", "1a", 0, 0, 0], ["Ni", "1c", 0.5, 0.5, 0], ["Ni", "2e", 0, 0.5, 0.5], ["Ni", "2h", 0.5, 0.5, 0.3334], ["Ni", "4i", 0, 0.5, 0.1639], ["Ge", "2g", 0, 0, 0.3328]], "relaxed_in": "r²SCAN", "starting_structure": "a calculated one from the Alexandria database"}, "values": {"unscreened_plasma_energy_of_free_electrons_eV": 2.56, "least_unscreened_plasma_energy_over_polarisations_eV": 2.19, "polarisation_of_plasmon_and_onset": "across c", "lowest_plasmon_eV": 17.48, "interband_onset_eV": null, "reflectance_percent": {"450 nm": 63, "550 nm": 68, "633 nm": 70, "650 nm": 70}, "permittivity_at_633_nm": {"ε1": -15, "ε2": 30}, "interband_ε2": {"0.5 eV": 53, "0.75 eV": 77, "1 eV": 77, "1.25 eV": 68, "1.5 eV": 47, "2 eV": 28, "3 eV": 11, "5 eV": 7.0}, "plasmonic_quality_−ε1/ε2_at_633_nm": 0.51, "colour_CIELAB": {"L*": 86, "a*": 0, "b*": 5, "C*": 5}, "sunlight_absorbed_by_an_opaque_piece_percent": 32, "daylight_through_a_10_nm_film_percent": 18, "width_of_hyperbolic_range_eV": 0.0, "absorption_of_a_small_sphere_in_water_um2_per_um3": {"400 to 700 nm": 15, "700 to 1350 nm": 2.6}, "mean_interband_ε2_from_800_to_2500_nm": 67}, "ground_state": {"method": "r²SCAN", "program": "dft", "energy_above_hull_meV_per_atom": 12, "magnetic_order": "ferromagnetic", "kind_of_order_is_decided_in_this_method": false}, "notes_on_the_results": {"notes": ["The free electrons' plasma energy is 2.56 eV (2.7 across c and 2.2 along c). The plasmon is given for light polarised across c, where the crystal conducts best. That polarisation's ε₁ first rises through zero at 0.32 eV, but with an ε₂ of 84 that is too damped to count as a plasmon. The lowest zero that is sharp, or has little loss, is the plasmon at 17.48 eV.", "Up to 8 eV, the mean ε₂ of the transitions between bands has a local peak of 85 at 0.9 eV. For light polarised across c, the ε₂ of the transitions between bands is already over 1 at 0.3 eV, the lowest energy that is looked at, so no onset is given. A clear window, in which it stays under 1 just above the plasmon, is looked for only where the plasmon lies under 5 eV.", "At 633 nm, depending on the polarisation, it reflects 71% across c and 68% along c, a contrast of 3 points.", "The absorption of a small sphere of it in water has no strong, clear peak between 0.5 and 5 eV, but rises to 61 μm² per μm³ by 5 eV. The sphere's plasmon needs ε₁ near −3.5 and a small ε₂.", "From 4.73 eV to 5.78 eV, ε₁ is negative for one polarisation and positive for another, and that is the widest of several such stretches. But to count as hyperbolic it has to be larger in size than ε₂ in both, and no such range is 0.05 eV wide. Within that stretch it comes nearest at 5.08 eV, where ε is 0.60 + 7.0i across c and −0.58 + 7.0i along c.", "The remaining notes are on the crystal's structure and ground state.", "The magnetic order is undecided, since the lowest states are too close to rank with confidence."]}, "run_times": {"this_property": ["r²SCAN single point with independent-particle optics (12 atoms, 784 k-points, 196-point k-mesh for the optics, 202 bands, k·p interpolation between the k-points, spin-polarised): 75 s on 16 vCPUs (AMD EPYC)."]}}